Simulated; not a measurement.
{"material": "amorphous As₅₀Ge₂₀Te₃₀", "nominal_atomic_percent": {"As": 50.0, "Ge": 20.0, "Te": 30.0}, "how_its_cells_were_made": "A learned potential (a NEP) cooled 6 melts of about 100 atoms (starting temperature 1200 K) at 0.7 K/ps, under 0.3 GPa, and another, PET-MAD, annealed them. VASP, in r²SCAN+rVV10 without spin, then relaxed each glass's atoms and volume at 0 K. The melts were cooled under a load, which was chosen to bring six trial glasses near their measured densities. So fast a quench leaves more disorder than a real glass has, and the composition may really crystallise or unmix.", "cell": "Number 4 of 6. One cell's values scatter about the glass's.", "atoms_in_the_cell": {"As": 50, "Ge": 20, "Te": 30}, "structure": {"method": "A learned potential's quench, last relaxed in r²SCAN+rVV10 by our DFT code.", "cubic_cell_side_angstrom": 14.164, "positions_angstrom": {"As": [[9.17, 6.88, 8.37], [7.54, 9.49, 9.56], [3.83, 2.75, 5.44], [0.92, 10.39, 13.79], [0.67, 1.77, 11.25], [13.93, 4.07, 11.43], [2.01, 8.82, 12.24], [9.24, 9.52, 1.46], [11.24, 4.82, 2.11], [14.08, 7.36, 12.51], [9.57, 0.2, 12.32], [3.0, 3.45, 9.22], [3.84, 4.57, 7.15], [6.61, 7.83, 6.24], [4.19, 0.92, 12.03], [11.91, 1.33, 6.04], [8.57, 1.22, 1.44], [9.56, 11.41, 3.02], [11.07, 3.94, 13.96], [1.43, 3.46, 2.65], [5.07, 2.42, 10.3], [7.51, 1.04, 13.34], [13.13, 10.92, 7.89], [13.45, 3.36, 13.74], [12.9, 1.2, 12.71], [12.89, 7.48, 9.52], [2.56, 5.57, 10.51], [2.48, 2.52, 12.78], [8.69, 3.08, 10.04], [5.65, 4.07, 12.01], [11.99, 7.04, 1.27], [13.07, 8.52, 7.28], [0.84, 9.99, 10.31], [10.29, 13.69, 6.57], [1.38, 2.31, 4.92], [2.49, 9.96, 8.5], [8.29, 8.46, 11.7], [7.82, 5.73, 6.65], [1.15, 11.24, 6.82], [12.28, 5.07, 6.44], [8.9, 5.54, 1.79], [13.79, 13.25, 13.68], [8.01, 3.35, 12.47], [0.97, 13.93, 1.43], [8.53, 6.22, 10.67], [1.82, 14.05, 4.78], [0.17, 6.54, 0.7], [1.46, 8.03, 7.14], [6.52, 7.28, 3.87], [1.17, 13.7, 7.19]], "Ge": [[13.81, 13.3, 3.58], [5.82, 9.54, 3.3], [3.19, 6.71, 4.01], [11.35, 5.76, 8.61], [6.29, 5.43, 10.06], [3.42, 13.34, 10.43], [6.85, 9.79, 1.02], [3.6, 4.31, 3.54], [9.0, 0.67, 10.01], [1.09, 8.72, 1.42], [7.92, 13.13, 2.15], [8.87, 7.64, 3.11], [4.0, 7.89, 6.11], [0.82, 6.27, 8.84], [2.25, 1.81, 1.01], [12.79, 7.56, 3.61], [7.1, 11.65, 10.55], [11.03, 0.9, 0.99], [6.23, 4.28, 7.82], [11.35, 11.57, 10.63]], "Te": [[0.66, 6.07, 4.69], [11.66, 12.47, 0.87], [7.18, 2.04, 6.89], [13.97, 9.88, 3.35], [12.64, 9.49, 13.08], [4.47, 7.25, 9.68], [3.54, 7.83, 1.63], [5.53, 3.9, 1.8], [7.02, 13.62, 8.81], [4.65, 11.2, 11.35], [7.65, 10.87, 4.88], [6.16, 8.09, 13.29], [10.25, 3.33, 6.34], [3.9, 10.32, 4.87], [3.71, 13.98, 7.88], [4.56, 0.83, 1.76], [11.42, 3.53, 10.14], [10.58, 7.87, 5.12], [11.31, 14.02, 8.98], [0.95, 12.59, 10.74], [10.9, 6.3, 12.83], [12.34, 1.48, 3.4], [7.66, 3.99, 3.61], [9.17, 11.8, 12.33], [6.61, 13.43, 4.41], [6.33, 12.22, 0.28], [3.17, 12.49, 1.22], [11.89, 11.78, 5.69], [0.08, 3.94, 7.84], [10.06, 9.93, 8.98]]}}, "density": {"method": "The volume that VASP's r²SCAN+rVV10 gave after the learned potential's quench.", "known_error": "It was about 4% under the measured density in 32 chalcogenide glasses and films.", "g_per_cm3": 5.27}, "thermal_conductivity": {"method": "Calculated by the harmonic theory of Allen and Feldman, in r²SCAN+rVV10 without spin, by our plane-wave PAW DFT code. That relaxed the cell's atoms again at its volume, to 0.003 eV/Å, and found its force constants by perturbation theory, at 300 eV and Γ. They were interpolated to 4×4×4 wavevectors. The long-ranged forces of the Born charges are left out in this cell, where the filled and empty levels at that k-point, which may be a defect's, lie within 0.5 eV, and the levels there are smeared by 0.05 eV. A mode's diffusivity sums its couplings to the others by the heat flux, and we gave that sum's delta function a Gaussian's standard deviation of 0.4 meV, which is four spacings of the lower half of the modes. The modes have Bose–Einstein statistics, and the structure is frozen at every temperature. Anharmonicity, the long free paths of sound waves, any electrons' heat and a film's interfaces are left out.", "known_error": "It usually reads low, and it failed its check on changes. For about 35 chalcogenide glasses and films at room temperature, it gave a median of about 0.75 of the measured value, and 0.6 to 1.15 for eight in ten. Most bulk selenides read about 0.7, as did Ge₂Sb₂Te₅, the best-measured film, while one laboratory's films and two Te-rich glasses mostly read high. It followed the changes among bulk Ge–Ga–Se glasses, but among like tellurides it did worse than assuming none. Other temperatures are unchecked, and many such glasses soften or crystallise below 600 K.", "at_300_k_w_per_m_k": 0.165, "along_x_y_and_z_at_300_k_w_per_m_k": [0.171, 0.169, 0.156], "by_temperature_w_per_m_k": {"100 K": 0.15, "150 K": 0.159, "200 K": 0.162, "250 K": 0.164, "300 K": 0.165, "400 K": 0.166, "500 K": 0.167, "600 K": 0.167}}, "run_times": ["r²SCAN+rVV10 relaxation, perturbation theory and Allen–Feldman sums in our DFT code (100 atoms): 694 s on 16 vCPUs (AMD EPYC)."]}